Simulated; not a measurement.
{"material": "amorphous Si₅₃Al₄₇ oxynitride with 18% N", "family": "silicate glasses and oxynitrides", "design": {"base": "Si", "second": "Al", "second_percent": 47, "third": null, "third_percent": 0, "fourth": null, "fourth_percent": 0, "nitrogen": 18}, "nominal_atomic_percent": {"Al": 17.94, "N": 11.13, "O": 50.69, "Si": 20.23}, "method": "One cell of this glass, which learned potentials quenched from the melt and DFT then relaxed. One cell's values scatter about the glass's. Springs kept the hot anions from pairing. So fast a quench leaves more disorder than a real glass has, and the composition may really crystallise or unmix. VASP then calculated the cells in r²SCAN+rVV10 at one k-point, without spin. A cell counts as relaxed if no force is over 0.15 eV/Å. A learned potential proposes how the ions follow a strain or a field, and directions in which it slides are pinned. That can leave one cell's modulus a fifth too high. The moduli are Voigt's averages, an upper bound. Neighbours are counted within 1.32 times the cation's usual distance to its three nearest anions, and their means are over the cations. The mean bond length averages each kind of bond's median. The formation energy is from the elements' crystals and molecules, whose runs had their own cutoff and k-meshes, with no correction. The electrons' responses are plain r²SCAN's. The spectrum is of independent electrons on a finer mesh, with the empty bands raised by HSE06's shift. Tauc's line is fitted where α is 30,000 to 200,000 per cm, and no gap is given where it ends well below the cells' lowest transitions. The index is at 633 nm, from ε∞ in a finite field, with that spectrum's dispersion.", "check_against_measurements": {"summary": "Against measurements on dense films and bulk glasses of oxides and oxynitrides, this method's mean error, and its root-mean-square error in a change, were: density 1% low and 5% (45 cases); Young's modulus 18% low and 21% (29 cases); index 1% high and 3% (34 cases); dielectric constant κ 3% low and 37% (76 cases); Tauc gap 13% low and 23% (31 cases, and 1 with no value). Over amorphous materials of all sorts, they were 1% high and 2% for 50 bond lengths, and 1% high and 13% for 53 coordination numbers. No formation energy or thermal conductivity was compared.", "properties": {"density": {"bar": "met", "least_change_taken_as_resolved": "12%"}, "Young's modulus": {"bar": "missed, with an error in a change of 21% (23% among films), against a bar of 11% and 64% for predicting no change", "least_change_taken_as_resolved": "26%"}, "refractive index": {"bar": "missed, with an error in a change of 4.1% among films, against a bar of 3.5% and 19% for predicting no change", "least_change_taken_as_resolved": "7%"}, "dielectric constant κ": {"bar": "missed, with an error in a change of 37% (45% among films), against a bar of 15% and 90% for predicting no change", "least_change_taken_as_resolved": "45%"}, "Tauc gap": {"bar": "missed, with an error in a change of 23%, against a bar of 9% and 39% for predicting no change", "least_change_taken_as_resolved": "26%"}, "mean bond length": {"bar": "missed, with an error in a change of 2.7% among films, against a bar of 2% and 22% for predicting no change", "least_change_taken_as_resolved": "4%"}, "mean coordination number": {"bar": "missed, with an error in a change of 13% (15% among films), against a bar of 10% and 69% for predicting no change", "least_change_taken_as_resolved": "17%"}}}, "atoms_in_the_cell": {"Al": 19, "N": 11, "O": 52, "Si": 20}, "density_g_per_cm3": 2.957, "youngs_modulus_gpa": 161.692, "mean_coordination": 4.231, "mean_bond_length_angstrom": 1.752, "formation_energy_ev_per_atom": -2.693, "static_dielectric_constant": 6.732, "refractive_index": 1.693, "tauc_gap_ev": 5.958, "bulk_modulus_gpa": 113.527, "shear_modulus_gpa": 64.03, "electronic_dielectric_constant": 2.822, "hse06_gap_between_levels_at_gamma_ev": 5.322, "failures": [], "structure_from_the_learned_potential": {"cubic_cell_side_angstrom": 10.502, "positions_angstrom": {"Al": [[6.582, 4.416, 4.599], [5.851, 5.869, 6.829], [0.501, 6.543, 9.01], [0.21, 6.071, 1.694], [0.161, 1.081, 7.502], [3.624, 5.922, 1.787], [4.661, 8.77, 5.914], [6.827, 0.584, 6.184], [2.953, 10.212, 0.513], [10.306, 3.803, 7.26], [8.53, 9.604, 2.262], [1.894, 7.149, 3.589], [3.693, 5.39, 5.345], [8.234, 5.419, 8.949], [2.146, 9.978, 5.303], [3.358, 5.262, 8.532], [2.935, 2.906, 7.275], [4.495, 9.06, 3.169], [0.285, 8.382, 6.296]], "N": [[7.382, 6.109, 4.785], [10.441, 4.376, 1.017], [9.091, 9.335, 0.505], [10.435, 3.843, 3.68], [9.988, 5.112, 5.964], [3.72, 3.885, 1.231], [3.929, 10.037, 4.645], [8.615, 2.492, 2.622], [0.357, 10.236, 6.186], [7.046, 6.311, 10.128], [10.127, 4.796, 8.79]], "O": [[5.175, 5.567, 8.463], [4.065, 4.995, 3.503], [5.843, 8.409, 4.189], [6.479, 6.579, 2.367], [1.853, 5.329, 9.597], [3.538, 7.605, 2.993], [9.226, 7.142, 9.093], [9.845, 1.796, 5.082], [1.676, 9.947, 1.683], [8.911, 6.642, 1.3], [5.874, 1.359, 4.981], [7.617, 5.905, 7.286], [3.071, 9.182, 6.878], [1.183, 2.581, 7.293], [2.994, 4.633, 6.86], [7.869, 3.42, 5.134], [3.501, 1.322, 0.184], [1.459, 8.333, 4.877], [3.226, 7.006, 8.424], [5.867, 9.698, 6.987], [6.023, 3.529, 3.093], [2.7, 9.341, 9.55], [1.515, 2.82, 10.107], [9.911, 10.331, 3.297], [5.613, 8.097, 8.858], [4.436, 6.577, 0.367], [6.125, 1.933, 1.146], [1.005, 7.88, 7.874], [0.047, 6.497, 3.49], [3.837, 2.219, 3.585], [0.586, 1.805, 1.893], [9.317, 2.324, 7.627], [7.559, 3.774, 8.951], [1.923, 6.141, 2.048], [6.958, 10.229, 1.974], [8.191, 10.36, 5.387], [3.502, 1.701, 6.187], [5.845, 10.427, 9.889], [8.338, 1.36, 9.878], [7.475, 4.338, 1.24], [8.307, 8.253, 3.288], [10.408, 0.109, 8.918], [4.609, 6.936, 6.014], [5.309, 4.532, 5.778], [6.879, 1.501, 7.649], [7.943, 9.6, 8.593], [1.974, 5.702, 4.767], [4.511, 9.971, 1.576], [9.255, 7.675, 6.088], [3.616, 3.383, 8.924], [0.458, 7.24, 0.244], [1.645, 0.66, 4.073]], "Si": [[4.297, 3.522, 2.764], [7.385, 5.942, 1.183], [7.921, 2.294, 8.562], [9.39, 7.744, 0.096], [0.681, 4.193, 10.026], [7.123, 2.937, 1.946], [5.494, 6.685, 9.671], [8.99, 10.37, 9.633], [2.588, 8.427, 8.258], [3.152, 2.857, 10.46], [6.328, 9.522, 8.614], [9.08, 2.931, 4.247], [8.632, 6.21, 5.976], [7.047, 7.396, 3.716], [0.386, 5.231, 4.517], [9.689, 0.197, 4.993], [4.29, 1.232, 4.84], [5.866, 0.308, 0.971], [0.939, 0.445, 2.685], [10.218, 3.152, 2.118]]}}, "structure_relaxed_by_dft": {"cubic_cell_side_angstrom": 10.499, "positions_angstrom": {"Al": [[6.579, 4.409, 4.605], [5.84, 5.859, 6.852], [0.495, 6.536, 9.01], [0.213, 6.061, 1.692], [0.163, 1.083, 7.496], [3.63, 5.94, 1.804], [4.673, 8.766, 5.899], [6.825, 0.59, 6.175], [2.952, 10.208, 0.513], [10.3, 3.801, 7.257], [8.526, 9.61, 2.263], [1.893, 7.143, 3.585], [3.694, 5.391, 5.345], [8.227, 5.424, 8.941], [2.145, 9.971, 5.296], [3.35, 5.263, 8.533], [2.938, 2.909, 7.273], [4.499, 9.053, 3.163], [0.29, 8.369, 6.293]], "N": [[7.399, 6.096, 4.757], [10.442, 4.365, 1.014], [9.093, 9.335, 0.506], [10.439, 3.828, 3.688], [9.984, 5.113, 5.967], [3.714, 3.898, 1.234], [3.93, 10.032, 4.637], [8.61, 2.49, 2.622], [0.357, 10.222, 6.184], [7.04, 6.322, 10.123], [10.113, 4.791, 8.792]], "O": [[5.165, 5.556, 8.475], [4.068, 4.999, 3.511], [5.843, 8.406, 4.199], [6.466, 6.595, 2.359], [1.849, 5.325, 9.582], [3.544, 7.596, 2.999], [9.223, 7.139, 9.086], [9.843, 1.791, 5.089], [1.678, 9.933, 1.687], [8.908, 6.631, 1.3], [5.877, 1.36, 4.966], [7.608, 5.9, 7.273], [3.07, 9.179, 6.865], [1.186, 2.583, 7.283], [2.99, 4.64, 6.861], [7.865, 3.412, 5.141], [3.511, 1.323, 0.201], [1.458, 8.324, 4.87], [3.245, 7.013, 8.442], [5.868, 9.701, 6.976], [6.017, 3.532, 3.099], [2.698, 9.363, 9.531], [1.523, 2.812, 10.098], [9.913, 10.327, 3.298], [5.621, 8.096, 8.844], [4.432, 6.593, 0.382], [6.112, 1.937, 1.149], [1.015, 7.863, 7.865], [0.042, 6.484, 3.488], [3.838, 2.215, 3.576], [0.587, 1.799, 1.892], [9.313, 2.324, 7.634], [7.546, 3.781, 8.953], [1.923, 6.135, 2.049], [6.951, 10.224, 1.963], [8.185, 10.356, 5.383], [3.513, 1.706, 6.185], [5.835, 10.434, 9.874], [8.331, 1.366, 9.882], [7.463, 4.344, 1.25], [8.31, 8.26, 3.288], [10.407, 0.118, 8.916], [4.617, 6.934, 6.02], [5.31, 4.532, 5.785], [6.873, 1.503, 7.644], [7.942, 9.602, 8.591], [1.976, 5.695, 4.764], [4.505, 9.957, 1.571], [9.251, 7.675, 6.077], [3.62, 3.382, 8.922], [0.456, 7.229, 0.245], [1.652, 0.662, 4.075]], "Si": [[4.294, 3.526, 2.762], [7.373, 5.946, 1.18], [7.912, 2.299, 8.563], [9.381, 7.741, 0.097], [0.677, 4.182, 10.016], [7.116, 2.937, 1.951], [5.481, 6.691, 9.672], [8.99, 10.369, 9.634], [2.592, 8.428, 8.251], [3.16, 2.86, 10.461], [6.324, 9.526, 8.601], [9.076, 2.924, 4.249], [8.628, 6.21, 5.962], [7.05, 7.396, 3.711], [0.386, 5.221, 4.519], [9.689, 0.191, 4.995], [4.289, 1.225, 4.832], [5.852, 0.312, 0.962], [0.942, 0.441, 2.686], [10.216, 3.148, 2.119]]}}, "run_times": ["melt and quench on the learned potential PET-MAD-S 1.6 (with VASP's single points, to correct its pressure), 6 runs (97 to 102 atoms): 5,335 to 7,979 s each on 4 vCPUs (AMD EPYC).", "r²SCAN+rVV10 relaxation in VASP, 6 runs (97 to 102 atoms): 202 to 482 s each on 16 vCPUs (AMD EPYC, Intel Xeon).", "r²SCAN response to a field in VASP, 4 runs (97 to 102 atoms): 659 to 1,194 s each on 16 vCPUs (AMD EPYC).", "r²SCAN+rVV10 force constants in VASP, 4 runs (97 to 102 atoms): 360 to 800 s each on 16 vCPUs (AMD EPYC, Intel Xeon).", "r²SCAN+rVV10 elastic constants in VASP, 6 runs (97 to 102 atoms): 578 to 1,624 s each on 16 vCPUs (AMD EPYC, Intel Xeon).", "HSE06 levels in VASP, 4 runs (97 to 102 atoms): 79 to 144 s each on 16 vCPUs (AMD EPYC, Intel Xeon).", "r²SCAN optical spectrum in VASP, 4 runs (97 to 102 atoms): 404 to 691 s each on 16 vCPUs (AMD EPYC)."]}